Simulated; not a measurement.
{"formula": "Rb2O2", "space_group": "Immm", "property": "dielectric response", "method": {"name": "r²SCAN perturbation theory, at 0 K", "program": "dft", "known_error": "In our tests against measurements, in r²SCAN, electronic permittivities of main-group and closed-shell compounds were typically 4% too high (65 crystals), and static ones under 20 were 4% off (85, mostly measured at room temperature)."}, "notes": ["The indices and the reflectance, at normal incidence, hold well below the gap and above the vibrations, and the polarisability is by Clausius and Mossotti's relation. A single permittivity is a mean over directions, and the single index and the reflectance follow from the mean electronic permittivity. The principal indices are listed lowest first, and the birefringence is their spread.", "Tensors have x along a and y in the plane of a and b, and a Born tensor is that of the atom at its site's listed position, with a row for each direction of the field.", "The listed frequencies are harmonic, at Γ and transverse, with each degenerate set given once. Stability away from Γ wasn't calculated.", "The remaining notes are on the crystal's structure and ground state.", "The gap in r²SCAN is typically 20 to 30% too narrow, by our tests."], "values": {"static_permittivity": 5.61, "electronic_permittivity": 2.57, "ionic_permittivity": 3.04, "refractive_index": 1.6, "principal_refractive_indices": [1.568, 1.593, 1.644], "birefringence": 0.076, "reflectance_below_the_gap": 0.054, "electronic_polarisability_Å3_per_formula_unit": 7.24, "static_permittivity_tensor": [[5.49, 0, 0], [0, 5.93, 0], [0, 0, 5.41]], "electronic_permittivity_tensor": [[2.54, 0, 0], [0, 2.7, 0], [0, 0, 2.46]], "born_charges_e": [{"site": "Rb", "mean": 1.18, "tensor": [[1.23, 0, 0], [0, 1.15, 0], [0, 0, 1.16]]}, {"site": "O", "mean": -1.18, "tensor": [[-1.23, 0, 0], [0, -1.15, 0], [0, 0, -1.16]]}], "infrared_active_frequencies_cm-1": [184, 195, 206], "permittivity_that_each_adds": [1.08, 0.98, 0.98], "other_optical_frequencies_cm-1": [91, 102, 117, 182, 275, 828], "highest_polar_longitudinal_frequency_cm-1": 302}, "measured": ["The measured highest Raman-active phonon that isn't an LO mode is 782 cm⁻¹, by Raman scattering (quoted by Tian et al., arXiv:1901.06784, 2019).", "A measured frequency includes anharmonicity, which a harmonic one leaves out, and a mode that the measurement doesn't see can lie higher.", "Measured: highest zone-centre phonon 782 cm⁻¹ (powder, Raman)."], "structure": {"cell": {"a": 4.178, "b": 5.993, "c": 7.061}, "sites": [["Rb", "4i", 0, 0, 0.2561], ["O", "4g", 0, 0.3744, 0]], "relaxed_in": "r²SCAN", "starting_structure": "a calculated one from the Materials Project"}, "ground_state": {"method": "r²SCAN", "program": "dft", "energy_above_hull_meV_per_atom": 0, "magnetic_order": "none"}, "notes_on_the_results": {"notes": ["Of the 3.04 that the ions add to the mean permittivity, 1.08 comes from the vibration at 184 cm⁻¹ (kinetic energy 84% O and 16% Rb), 0.98 from that at 206 cm⁻¹ (84% O and 16% Rb) and 0.98 from that at 195 cm⁻¹ (84% O and 16% Rb). The polar vibrations' mean frequency, weighted by what each adds and taken over inverse squares, is 194 cm⁻¹.", "The lowest optical vibration's kinetic energy is 100% Rb, and the highest one's 100% O.", "The structure's symmetry forbids piezoelectricity."]}, "run_times": {"this_property": ["r²SCAN DFPT Γ-point phonons, permittivity and Born charges with their ground state (4 atoms, 192 k-points, further k-points of its own for the field's response): 22 s on 4 vCPUs (Intel Xeon 6975P-C)."]}}